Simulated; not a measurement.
{"formula": "Sr2CuO2Cl2", "space_group": "I4/mmm", "property": "magnetic ordering temperature, exchange couplings and magnons", "method": {"name": "r²SCAN linear response, with a classical Monte Carlo", "program": "The DFT code and UppASD 6.0.2"}, "notes": ["The spins are turned slightly, with all the electrons free to relax, and the energy is mapped on E = −Σ J e·e over pairs of unit vectors, so a positive J favours parallel spins.", "The response leaves out the U with which the crystal was relaxed.", "The Curie–Weiss temperature is much rougher than an ordering temperature, and can have the wrong sign where couplings compete.", "A coupling's neighbours are the number of such pairs that an atom of its first site has, on average.", "With the same couplings, quantum spins S would have mean-field and Curie–Weiss temperatures (S + 1)/S times as large as these classical ones.", "The remaining notes are on the crystal's structure and ground state.", "In our tests on ten oxides and oxychlorides of divalent Cu, the gap in r²SCAN with a U missed measured ones by 0.4 eV on average, and was from 1.0 too narrow to 0.4 too wide.", "r²SCAN+U can choose the wrong magnetic order, or give one to a crystal that really has none."], "caution": "Some of these results are doubtful; see the notes after them.", "structure": {"cell": {"a": 3.97, "c": 15.723}, "sites": [["Sr", "4e", 0, 0, 0.3933], ["Cu", "2a", 0, 0, 0], ["O", "4c", 0, 0.5, 0], ["Cl", "4e", 0, 0, 0.1821]], "relaxed_in": "r²SCAN+U (U = 3 eV on Cu)", "starting_structure": "a measured one from the Crystallography Open Database"}, "values": {"neel_temperature_K": 204, "mean_field_temperature_K": 417, "curie_weiss_temperature_K": -283, "model_keeps_the_order": true, "magnon_bandwidth_meV": 452, "fastest_magnon_speed_km_per_s": 150, "mean_spins_with_what_they_induce_μB": {"Cu": 0.66}, "chief_couplings": [{"pair": "Cu–Cu", "distance_Å": 3.97, "neighbours": 4, "spins": "opposed", "J_meV": -20.5}, {"pair": "Cu–Cu", "distance_Å": 5.61, "neighbours": 4, "spins": "parallel", "J_meV": 7.2}, {"pair": "Cu–Cu", "distance_Å": 7.94, "neighbours": 4, "spins": "parallel", "J_meV": -3.4}, {"pair": "Cu–Cu", "distance_Å": 8.88, "neighbours": 8, "spins": "opposed", "J_meV": -1.3}, {"pair": "Cu–Cu", "distance_Å": 11.23, "neighbours": 4, "spins": "parallel", "J_meV": 1.2}]}, "measured": ["The measured magnetic order is antiferromagnetic, with collinear moments, down to 10 K (quoted by Boulanger et al., Nature Communications, 2020).", "The measured Néel temperature is 256 K, by neutron scattering (quoted by Tranquada, arXiv:cond-mat/0512115, 2005).", "The measured top of the magnon band is 310 meV (quoted by Lebert et al., arXiv:1610.08383, 2016).", "A real order can be non-collinear, or repeat over a longer distance than any of the few arrangements that are calculated.", "A measured magnon band includes the anisotropy, and may be that of a non-collinear order.", "Measured: Néel temperature 256 K (neutron scattering).", "Measured: Néel temperature 251 K (K2NiF4 type, single crystal, neutron diffraction)."], "ground_state": {"method": "r²SCAN+U", "program": "dft", "energy_above_hull_meV_per_atom": 0, "magnetic_order": "antiferromagnetic"}, "notes_on_the_results": {"notes": ["In this calculation it is an insulator.", "All of one atom's couplings add up to: Cu +108 meV. In such a sum each counts as positive where it favours this order. The model fades them out between 7 and 14 Å, and each sum is of the faded ones, though the chief couplings are given whole. In the model, parallel spins lie 91 meV per spin above this order, with the structure held.", "In the model this order is stable against every small turn, so no spiral, canting or other order lies lower.", "In one direction its order has next to no stiffness, since its layers or chains are hardly coupled or since couplings cancel, and a lone layer or chain of such spins never quite orders. So the Monte Carlo's figure is only an estimate: the temperature at which the order spreads across the finite sample that was simulated, or across one of its layers. Whether and where the real crystal orders would depend on its anisotropy and on quantum fluctuations, which are left out.", "The magnons are from linear spin-wave theory without anisotropy. The long waves' speed in the slowest direction couldn't be settled.", "The response is on a k-mesh of 162 points, with a smearing of 0.05 eV.", "On Cu, r²SCAN's magnons are probably too high, as Sr₂CuO₂Cl₂'s are by nearly half."]}, "run_times": {"this_property": ["r²SCAN single point (14 atoms, 75 k-points, spin-polarised, light settings): 21 s on 4 vCPUs (Intel Xeon).", "r²SCAN single point with exchange couplings (14 atoms, 162 k-points, spin-polarised): 3.3 min on 16 vCPUs (Intel Xeon).", "UppASD, classical Heisenberg Monte Carlo temperature scan with the model's ground state and spin waves (2 spins and 100 couplings per cell, supercells of some thousands of spins): 2.0 min on 2 vCPUs (AMD EPYC).", "Together these used 58 vCPU-minutes."]}}